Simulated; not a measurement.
{"guest": "Ag", "face": "Co(0001)", "about": "Ag in place of Co, from the face inwards. That bears on whether it gathers at the face of a growing film of Co, or is buried in it.", "method": "Plane-wave PAW DFT in VASP 6.6.1, with its usual datasets at 450 eV. rev-vdW-DF2 made the structures, from the proposals of the learned potential PET-MAD. RPBE, BEEF-vdW and r²SCAN+rVV10 are single points on those, with all lengths scaled to each one's own lattice. The face is an ideal one, in a small cell with no other defect, and energies are electronic unless they say otherwise. The slab is Co54, 10.0 Å thick with its lowest 18 atoms held, in a cell of 0.48 nm² by 23.5 Å. Its k-mesh is 3×3 for structures and 5×5 for energies, which are extrapolated from a Gaussian smearing of 0.2 eV, and have a dipole correction. The slab is a ferromagnet in every run, and rev-vdW-DF2's nonlocal term has its form for spin. Against rev-vdW-DF2's, lengths are +1.7% in RPBE, +1.2% in BEEF-vdW, -0.2% in r²SCAN+rVV10. The guest is counted from solid Ag, and the atom that it replaces from ferromagnetic solid Co.", "search": "One Co atom was replaced in each of 3 of its planes. At each site, PET-MAD relaxed 32 starts up to 1.5 Å off the site, and DFT the lowest one or two that stayed within 2.4 Å of it and left the other atoms on theirs. Any structure in which whole planes of the film had slid was set aside, even if lower, since these values are for the unfaulted film. The guest may be lower between the atoms, on top of the face, or where a neighbour has filled the site, none of which is sought here, and nor is any barrier.", "known_errors": ["Our check against measurements, mostly quoted ones, had only lone atoms in pure metals, with no halogen and only two on a lattice site. It added the interstitials' zero-point energies. For the deepest H's energy against the enthalpy of solution in the bulk, in 14 cases (H), rev-vdW-DF2 was off by a mean 0.11 eV (24% of their mean size), and by 21% in the changes between them, which met our mark. The first figure is 42% in RPBE, 52% in BEEF-vdW and 23% in r²SCAN+rVV10. For the face's state against the deepest, beside the enthalpy of segregation, in 15 cases (C, S, Si and H), rev-vdW-DF2 was off by a mean 0.29 eV (23% of their mean size), and by 56% in the changes between them, which missed our mark. The first figure is 25% in RPBE, 25% in BEEF-vdW and 30% in r²SCAN+rVV10. Those on a lattice site were off by 0.70 eV (50%) and 0.75 eV (79%), against measurements that we had marked beforehand as weak.", "In random samples, the differences between a case's states and tops moved by a mean 0.01 eV (1% of their mean size) and at most 0.10 eV, in 174 cases, with two more k-points each way in rev-vdW-DF2. Lone atoms' formation energies then moved by a mean 0.01 eV (1% of their mean size) and at most 0.14 eV, in 171 cases. The Bader charges' grid wasn't tested.", "Our DFT code, a second code with its own datasets, differed on the energies between states and tops by a mean 0.02 eV (1% of their mean size) and at most 0.14 eV, in 122 cases, and in r²SCAN+rVV10 by a mean 0.02 eV (1% of their mean size) and at most 0.15 eV, in 122 cases. It didn't repeat the formation energies.", "On lattice sites, a larger slab moved those differences in rev-vdW-DF2 by a mean 0.11 eV (13% of their mean size) and at most 0.53 eV, in 18 cases, and the formation energies by a mean 0.09 eV (5% of their mean size) and at most 0.59 eV, in 20 cases.", "Between the atoms, a larger slab moved those differences in rev-vdW-DF2 by a mean 0.08 eV (4% of their mean size) and at most 0.37 eV, in 9 cases, and the formation energies by a mean 0.05 eV (4% of their mean size) and at most 0.20 eV, in 9 cases.", "With three times the starts, on the same potential, 1 of 119 states and 1 of 15 tops were new or over 0.05 eV lower."], "sites": [{"site_under_the_outermost_atoms_Å": 0.0, "the_guest_lies": "in the site", "formation_energy_eV": {"rev-vdW-DF2": 0.35, "RPBE": 0.37, "BEEF-vdW": 0.41, "r²SCAN+rVV10": 0.48, "range": "0.13 eV, 32% of their mean size", "signs": "agree"}, "energy_over_that_at_4.0_Å_eV": {"rev-vdW-DF2": -1.23, "RPBE": -1.22, "BEEF-vdW": -1.29, "r²SCAN+rVV10": -1.25, "range": "0.07 eV, 6% of their mean size", "signs": "agree"}, "in_rev-vdW-DF2": {"move_off_the_site_Å": 0.58, "height_over_the_clean_face's_outermost_atoms_Å": 0.58, "nearest_neighbours_Å": {"Co": [2.59, 2.59, 2.59, 2.59, 2.59, 2.59, 2.88, 2.88, 2.88]}, "bader_charge_e": -0.23, "largest_move_of_a_film_atom_Å": 0.05, "change_of_the_cell's_moment_μB": -1.9, "it_and_its_neighbours_Å": "Ag 0.00 0.00 0.58; Co -2.52 0.00 -0.01; Co -1.26 2.18 -0.01; Co -1.26 -2.18 -0.01; Co 1.26 2.18 -0.01; Co 1.26 -2.18 -0.01; Co 2.52 0.00 -0.01; Co -1.23 0.71 -1.93; Co 0.00 -1.42 -1.93; Co 1.23 0.71 -1.93"}}, {"site_under_the_outermost_atoms_Å": 1.9, "the_guest_lies": "in the site", "formation_energy_eV": {"rev-vdW-DF2": 1.71, "RPBE": 1.73, "BEEF-vdW": 1.83, "r²SCAN+rVV10": 1.87, "range": "0.16 eV, 9% of their mean size", "signs": "agree"}, "energy_over_that_at_4.0_Å_eV": {"rev-vdW-DF2": 0.12, "RPBE": 0.14, "BEEF-vdW": 0.14, "r²SCAN+rVV10": 0.14, "range": "0.02 eV, 15% of their mean size", "signs": "agree"}, "in_rev-vdW-DF2": {"move_off_the_site_Å": 0.02, "height_over_the_clean_face's_outermost_atoms_Å": -1.93, "nearest_neighbours_Å": {"Co": [2.53, 2.53, 2.53, 2.53, 2.53, 2.53, 2.54, 2.54, 2.54, 2.54, 2.54, 2.54]}, "bader_charge_e": -0.27, "largest_move_of_a_film_atom_Å": 0.15, "change_of_the_cell's_moment_μB": -1.6, "it_and_its_neighbours_Å": "Ag 0.00 0.00 -1.93; Co -1.26 2.20 -1.90; Co 1.26 2.20 -1.90; Co -2.53 -0.01 -1.90; Co 2.53 -0.01 -1.90; Co -1.27 -2.19 -1.90; Co 1.27 -2.19 -1.90; Co 0.00 1.49 0.13; Co -1.29 -0.74 0.13; Co 1.29 -0.74 0.13; Co 0.00 1.46 -4.01; Co -1.26 -0.73 -4.01; Co 1.26 -0.73 -4.01"}}, {"site_under_the_outermost_atoms_Å": 4.0, "the_guest_lies": "in the site", "formation_energy_eV": {"rev-vdW-DF2": 1.58, "RPBE": 1.59, "BEEF-vdW": 1.7, "r²SCAN+rVV10": 1.73, "range": "0.15 eV, 9% of their mean size", "signs": "agree"}, "in_rev-vdW-DF2": {"move_off_the_site_Å": 0.06, "height_over_the_clean_face's_outermost_atoms_Å": -3.91, "nearest_neighbours_Å": {"Co": [2.53, 2.53, 2.53, 2.53, 2.53, 2.53, 2.54, 2.54, 2.54, 2.55, 2.55, 2.55]}, "bader_charge_e": -0.28, "largest_move_of_a_film_atom_Å": 0.13, "change_of_the_cell's_moment_μB": -1.6, "it_and_its_neighbours_Å": "Ag 0.00 0.00 -3.91; Co -1.27 2.18 -3.94; Co -2.53 0.01 -3.94; Co 1.27 2.18 -3.94; Co -1.25 -2.20 -3.94; Co 2.53 0.01 -3.94; Co 1.26 -2.20 -3.94; Co -1.27 0.73 -5.99; Co 1.27 0.73 -5.99; Co 0.00 -1.46 -5.99; Co -1.27 0.73 -1.82; Co 0.00 -1.46 -1.82; Co 1.27 0.73 -1.82"}}], "run_times": ["rev-vdW-DF2 single points on a crystal at several volumes in VASP, 2 runs (1 to 2 atoms): 347 to 432 s each on 16 vCPUs (AMD EPYC).", "RPBE single points on a crystal at several volumes in VASP, 2 runs (1 to 2 atoms): 27 to 76 s each on 16 vCPUs (AMD EPYC).", "BEEF-vdW single points on a crystal at several volumes in VASP, 2 runs (1 to 2 atoms): 399 to 414 s each on 16 vCPUs (AMD EPYC).", "r²SCAN+rVV10 single points on a crystal at several volumes in VASP, 2 runs (1 to 2 atoms): 118 to 214 s each on 16 vCPUs (AMD EPYC).", "a search with the learned potential PET-MAD, 4 runs (54 atoms): 33 to 62 s each on 16 vCPUs (AMD EPYC, Intel Xeon).", "rev-vdW-DF2 relaxation of a slab in VASP, with the learned potential PET-MAD choosing the steps, 5 runs (54 atoms): 1,680 to 3,545 s each on 16 vCPUs (AMD EPYC, Intel Xeon).", "rev-vdW-DF2 single point on a slab in VASP, with Bader's charges by critic2, 4 runs (54 atoms): 1,948 to 2,866 s each on 16 vCPUs (AMD EPYC, Intel Xeon).", "RPBE, BEEF-vdW and r²SCAN+rVV10 single points on a slab in VASP, 4 runs (54 atoms): 6,927 to 11,078 s each on 16 vCPUs (AMD EPYC, Intel Xeon)."]}